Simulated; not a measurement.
{"formula": "Ba2ZrSe4", "space_group": "I4/mmm", "property": "band gap", "method": {"name": "HSE06, without phonons or spin–orbit coupling, but for the values that name the coupling", "program": "dft"}, "notes": ["Coordinates of k are in the reciprocal axes of the conventional cell."], "structure": {"cell": {"a": 5.169, "c": 16.373}, "sites": [["Ba", "4e", 0, 0, 0.359], ["Zr", "2a", 0, 0, 0], ["Se", "4c", 0, 0.5, 0], ["Se", "4e", 0, 0, 0.1652]], "relaxed_in": "r²SCAN+rVV10", "starting_structure": "a calculated one, made by putting other elements into a structure from the Materials Project or the Crystallography Open Database and relaxing it with the learned potential PET-OMat"}, "values": {"band_gap_eV": 0.9, "gap_type": "indirect", "valence_top_at": "zone-boundary point k = (0.5, 0.5, 0)", "conduction_bottom_at": "Γ", "least_direct_gap_eV": 1.09, "least_direct_gap_at": "Γ", "band_gap_with_spin_orbit_eV": 0.88}, "ground_state": {"method": "r²SCAN+rVV10", "program": "dft", "energy_above_hull_meV_per_atom": 47, "band_gap_eV": 0.56, "magnetic_order": "none"}, "notes_on_the_results": {"notes": ["The gap with spin–orbit coupling is HSE06's, less the 0.02 eV that the coupling takes from the gap in r²SCAN on this structure."], "on_the_method": {"known_error": "In our tests on 27 semiconductors to which it gave under 1 eV, HSE06 missed the measured gap by 0.2 eV on average."}}, "run_times": {"this_property": ["HSE06 single point with band energies (7 atoms, 64 k-points, bands at 4 k-points): 16 s on 16 vCPUs (AMD EPYC).", "r²SCAN single point, 2 runs (7 atoms): 11 s (75 k-points) and 12 s (200 k-points) on 4 vCPUs (AMD EPYC).", "r²SCAN single point with band energies, 4 runs (7 atoms, 100 k-points): from 8 s (bands at 14 k-points) to 15 s (bands at 61 k-points) on 4 vCPUs (AMD EPYC), summing to 41 s.", "r²SCAN+SOC single point with band energies (7 atoms, 64 k-points, with a search for the band edges over many further k-points): 11 s on 16 vCPUs (AMD EPYC).", "Together these used 11 vCPU-minutes.", "Of these, the runs added for a study of the band edges with spin–orbit coupling (methods run: r²SCAN, r²SCAN+SOC) used 7.2 vCPU-minutes.", "A calculation may also rest on runs that weren't added for it."]}}